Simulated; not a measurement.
{"formula": "LiAsSe2", "space_group": "Cc", "property": "point defect", "of": {"defect": "Ge on As's site"}, "method": {"name": "HSE06 supercell at one k-point, with the atoms held where r²SCAN left them after a search in PBEsol, and corrected for its size", "program": "VASP 6.6.1, with our DFT code for the band gap and the permittivities, and pydefect 0.10.1 for the correction"}, "notes": ["Charges from +1 to −1 were calculated, in a supercell of 48 atoms whose images lie 10.7 Å apart. There, at one mean-value k-point, away from Γ, VASP relaxed nine defect structures with PBEsol, and then, with r²SCAN, the best at each charge that the defect held. A relaxation stops, often at its first step in the second functional, once it is predicted to gain under 4 meV more in the first or 8 meV in the second, and that gain is counted. One that runs out of steps may have up to 50 meV left. The size correction (after Kumagai and Oba) uses a static permittivity of 10.9 to 18.7 by axis.", "Only the nearest neighbours are listed, so longer bonds may be left out."], "caution": "Some of these results are doubtful; see the notes after them.", "values": {"host_band_gap_eV": 1.28, "stable_charges": [1, 0, -1], "transition_levels": [{"charges": "+1/0", "above_valence_band_eV": 0.48, "below_conduction_band_eV": 0.8}, {"charges": "0/-1", "above_valence_band_eV": 0.65, "below_conduction_band_eV": 0.63}]}, "structure": {"cell": {"a": 12.48, "b": 5.612, "c": 5.637, "beta": 112.72}, "sites": [["Li", "4a", 0, 0.2323, 0], ["As", "4a", 0.2155, 0.283, 0.6711], ["Se", "4a", 0.0136, 0.2634, 0.5193], ["Se", "4a", 0.2574, 0.2869, 0.2768]], "relaxed_in": "r²SCAN", "starting_structure": "a measured one from the Crystallography Open Database"}, "ground_state": {"method": "r²SCAN", "program": "our DFT code", "energy_above_hull_meV_per_atom": 0, "magnetic_order": "none"}, "notes_on_the_results": {"notes": ["VASP then ran HSE06 on four of the defect's structures and on the perfect cell, with the atoms held. Those are the states that were stable in r²SCAN or might become so, and the hybrid hasn't tested any other charge. The valence-band top is the perfect cell's highest level, moved by r²SCAN's step from its k-point to the true top, and the gap of 1.3 eV is HSE06's by our DFT code.", "As the Fermi level rises through the gap, the defect's charge goes from +1 to 0, then −1. (+1/0) lies 0.48 eV above the valence-band top and 0.80 eV below the conduction-band bottom. (0/−1) lies 0.65 eV above the valence-band top and 0.63 eV below the conduction-band bottom.", "Counting from the valence-band top, the study from r²SCAN's energies, in the same gap, has (+1/−1) at 0.54 eV.", "At a charge of −1, it has 3 Se at 2.39 to 2.64 Å, where As had 3 Se at 2.33 to 2.49 Å. At a charge of 0, with one unpaired electron and 59% of the atoms' spin on one Ge and two Se, it has 3 Se at 2.33 to 2.52 Å, where As had 3 Se at 2.33 to 2.49 Å. At a charge of +1, it has 4 Se at 2.28 to 2.50 Å, where As had 3 Se at 2.33 to 2.49 Å, and lies 0.4 Å off the site.", "The charge 0 is stable by only 0.09 eV, which is within this method's error, so it may not be stable at all.", "The remaining notes are on the crystal's structure and ground state.", "Learned potentials relaxed some other structures of this formula and put them higher, and DFT didn't calculate them, so one may still be lower.", "At its size, the gap in r²SCAN is typically 20 to 40% too narrow, by our tests, and can be under half the real one."], "on_the_method": {"known_error": "Twenty donors' levels were 0.13 eV from measured ones on average, but the eight deeper than 0.1 eV were 0.3 off and the worst 1.2."}}, "run_times": {"this_property": ["Our DFT code, r²SCAN single point (8 atoms, 48 k-points): 11 s on 4 vCPUs (AMD EPYC).", "Our DFT code, HSE06 single point with band energies (8 atoms, 100 k-points, bands at 3 k-points): 2.2 min on 16 vCPUs (AMD EPYC).", "Our DFT code, r²SCAN single point with band energies (8 atoms, 5×5×5 k-mesh, bands at 4 k-points): 14 s on 4 vCPUs (AMD EPYC).", "Our DFT code, r²SCAN DFPT Γ-point phonons, permittivity and Born charges with their ground state (8 atoms, 128 k-points, 432-point k-mesh for the density and further k-points of its own for the field's response): 2.6 min on 16 vCPUs (AMD EPYC).", "pydefect, finite-size charge corrections, 13 runs: 3 to 4 s each on 4 vCPUs (AMD EPYC), summing to 45 s.", "Its runs, timed or not, include those on the perfect crystal, and the semilocal search for the defect's structures."]}}